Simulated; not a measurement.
{"formula": "SnB4S7", "space_group": "Pmn2_1", "property": "phonon spectrum", "method": {"name": "harmonic phonons by finite displacements in r²SCAN", "program": "The DFT code for the forces and phonopy 4.13 for the interpolation, with our own scripts for the force constants and sums", "known_error": "In our tests of r²SCAN on insulators without moments, the highest optical frequency at Γ, without any longitudinal shift, was typically 1.3% from the measured one (91 crystals) and the entropy at 298 K 1.2% (62), with nine in ten within about 6 and 4%, but one soft polar mode was 30% too low."}, "notes": ["The force constants are from frozen waves at 8 distinct wavevectors, on a superlattice that is at least 10 Å across.", "The LO–TO splitting is from Born charges and ε∞ found by perturbation theory with r²SCAN.", "The sums over the modes are given whether or not the crystal survives to each temperature, and leave out anharmonicity and thermal expansion.", "An instability between the calculated wavevectors could be missed, as could a weak one to a uniform strain.", "The Debye temperature is that of a Debye spectrum with the same mean frequency, and can lie far from the usual one, which rests on the sound waves.", "The dispersion's lines are in the reciprocal axes of the conventional cell, and run from Γ up to the wave that doubles the primitive cell. A point with * is interpolated, which is least sure for the lowest branches, and can make a real mode imaginary. At ζ = 0 the longitudinal modes have their shift for that direction.", "Wavevectors q are in the reciprocal axes of the conventional cell.", "The values leave out spin–orbit coupling.", "The remaining notes are on the crystal's structure and ground state.", "The gap in r²SCAN is typically 20 to 30% too narrow, by our tests."], "values": {"has_imaginary_modes": false, "highest_frequency_cm-1": 774, "optical_frequencies_at_gamma_cm-1": [59, 60, 78, 91, 99, 102, 106, 118, 147, 167, 173, 176, 184, 188, 190, 213, 218, 223, 224, 249, 251, 260, 261, 261, 264, 287, 298, 309, 310, 317, 324, 339, 340, 346, 352, 361, 382, 386, 388, 406, 410, 430, 434, 435, 436, 561, 562, 563, 566, 582, 594, 604, 610, 612, 630, 637, 646, 652, 661, 666, 690, 697, 697, 709, 712, 739, 739, 739, 773], "frequencies_at_zone_boundary_cm-1": {"q = (1/2, 0, 0)": [43, 43, 51, 51, 65, 65, 79, 79, 112, 112, 125, 125, 175, 175, 192, 192, 197, 197, 208, 208, 221, 221, 247, 247, 262, 262, 266, 266, 291, 291, 303, 303, 327, 327, 339, 339, 350, 350, 371, 371, 386, 386, 408, 408, 432, 432, 436, 436, 562, 562, 564, 564, 594, 594, 606, 606, 619, 619, 643, 643, 656, 656, 679, 679, 698, 698, 710, 710, 739, 739, 771, 771], "q = (1/2, 0, 1/2)": [56, 56, 73, 73, 88, 88, 132, 132, 144, 144, 165, 165, 173, 173, 180, 180, 192, 192, 210, 210, 230, 230, 250, 250, 259, 259, 266, 266, 277, 277, 282, 282, 301, 301, 329, 329, 338, 338, 361, 361, 381, 381, 388, 388, 446, 446, 454, 454, 551, 551, 564, 564, 598, 598, 617, 617, 627, 627, 645, 645, 677, 677, 692, 692, 699, 699, 709, 709, 752, 752, 759, 759], "q = (0, 0, 1/2)": [57, 57, 76, 76, 85, 85, 136, 136, 140, 140, 164, 164, 174, 174, 175, 175, 194, 194, 223, 223, 225, 225, 251, 251, 258, 258, 265, 265, 276, 276, 279, 279, 301, 301, 330, 330, 341, 341, 359, 359, 382, 382, 387, 387, 450, 450, 450, 450, 550, 550, 566, 566, 597, 597, 618, 618, 626, 626, 646, 646, 677, 677, 695, 695, 699, 699, 706, 706, 755, 755, 757, 757], "q = (0, 1/2, 0)": [58, 65, 69, 78, 92, 96, 123, 127, 143, 147, 154, 157, 161, 164, 174, 176, 205, 209, 214, 218, 223, 234, 234, 237, 243, 259, 270, 274, 279, 285, 295, 300, 301, 324, 328, 334, 335, 347, 360, 362, 368, 383, 398, 411, 424, 430, 436, 440, 543, 550, 554, 554, 584, 596, 614, 618, 641, 644, 656, 658, 662, 665, 673, 676, 691, 691, 706, 718, 747, 754, 770, 770], "q = (1/2, 1/2, 0)": [62, 62, 74, 74, 93, 93, 126, 126, 142, 142, 161, 161, 166, 166, 173, 173, 205, 205, 213, 213, 224, 224, 237, 237, 248, 248, 276, 276, 283, 283, 302, 302, 307, 307, 331, 331, 341, 341, 365, 365, 372, 372, 406, 406, 426, 426, 439, 439, 546, 546, 554, 554, 590, 590, 616, 616, 642, 642, 657, 657, 666, 666, 672, 672, 691, 691, 711, 711, 752, 752, 770, 770], "q = (1/2, 1/2, 1/2)": [63, 63, 75, 75, 98, 98, 151, 151, 173, 173, 174, 174, 190, 190, 196, 196, 203, 203, 225, 225, 240, 240, 256, 256, 260, 260, 265, 265, 269, 269, 282, 282, 296, 296, 302, 302, 309, 309, 316, 316, 390, 390, 412, 412, 434, 434, 440, 440, 543, 543, 550, 550, 587, 587, 623, 623, 628, 628, 658, 658, 689, 689, 690, 690, 695, 695, 710, 710, 770, 770, 772, 772], "q = (0, 1/2, 1/2)": [64, 64, 74, 74, 98, 98, 153, 153, 164, 164, 180, 180, 187, 187, 202, 202, 208, 208, 225, 225, 236, 236, 252, 252, 253, 253, 269, 269, 269, 269, 287, 287, 293, 293, 307, 307, 309, 309, 314, 314, 391, 391, 410, 410, 436, 436, 438, 438, 543, 543, 551, 551, 587, 587, 625, 625, 626, 626, 658, 658, 689, 689, 690, 690, 697, 697, 710, 710, 771, 771, 771, 771]}, "dispersion_cm-1": {"(ζ, 0, 0)": {"ζ = 0": [0, 0, 0, 59, 60, 78, 99, 99, 102, 106, 127, 147, 167, 173, 184, 188, 189, 190, 213, 218, 223, 225, 249, 251, 260, 261, 261, 264, 287, 298, 309, 310, 317, 324, 339, 340, 346, 352, 361, 382, 386, 388, 406, 410, 430, 434, 435, 436, 562, 562, 563, 566, 594, 595, 604, 610, 612, 631, 637, 646, 652, 661, 666, 690, 697, 697, 709, 712, 739, 739, 770, 773], "ζ = 1/4*": [24, 26, 36, 57, 59, 74, 85, 94, 109, 109, 124, 136, 170, 177, 187, 189, 191, 193, 211, 216, 219, 225, 248, 248, 261, 262, 264, 265, 288, 298, 299, 310, 323, 326, 339, 340, 347, 351, 363, 379, 386, 387, 407, 410, 431, 433, 436, 436, 562, 562, 563, 566, 594, 595, 605, 609, 614, 626, 640, 645, 653, 659, 671, 686, 697, 697, 710, 711, 739, 739, 770, 773], "ζ = 1/2": [43, 43, 51, 51, 65, 65, 79, 79, 112, 112, 125, 125, 175, 175, 192, 192, 197, 197, 208, 208, 221, 221, 247, 247, 262, 262, 266, 266, 291, 291, 303, 303, 327, 327, 339, 339, 350, 350, 371, 371, 386, 386, 408, 408, 432, 432, 436, 436, 562, 562, 564, 564, 594, 594, 606, 606, 619, 619, 643, 643, 656, 656, 679, 679, 698, 698, 710, 710, 739, 739, 771, 771]}, "(0, ζ, 0)": {"ζ = 0": [0, 0, 0, 59, 67, 78, 91, 99, 102, 118, 119, 147, 167, 173, 176, 184, 188, 190, 214, 218, 223, 224, 249, 251, 260, 261, 264, 267, 287, 300, 309, 310, 317, 324, 339, 341, 346, 352, 361, 382, 386, 388, 406, 410, 430, 434, 435, 436, 561, 562, 563, 566, 582, 595, 606, 610, 612, 630, 637, 646, 661, 664, 666, 690, 697, 697, 712, 732, 739, 739, 739, 773], "ζ = 1/4*": [43, 56, 62, 74, 82, 84, 102, 103, 112, 131, 137, 150, 172, 172, 177, 184, 199, 202, 211, 216, 220, 221, 240, 249, 254, 258, 262, 270, 284, 292, 296, 298, 321, 323, 340, 340, 342, 352, 365, 370, 374, 388, 399, 406, 426, 431, 436, 440, 550, 555, 559, 559, 582, 598, 611, 615, 628, 637, 645, 651, 662, 664, 668, 685, 693, 694, 708, 722, 742, 750, 757, 771], "ζ = 1/2": [58, 65, 69, 78, 92, 96, 123, 127, 143, 147, 154, 157, 161, 164, 174, 176, 205, 209, 214, 218, 223, 234, 234, 237, 243, 259, 270, 274, 279, 285, 295, 300, 301, 324, 328, 334, 335, 347, 360, 362, 368, 383, 398, 411, 424, 430, 436, 440, 543, 550, 554, 554, 584, 596, 614, 618, 641, 644, 656, 658, 662, 665, 673, 676, 691, 691, 706, 718, 747, 754, 770, 770]}, "(0, 0, ζ)": {"ζ = 0": [0, 0, 0, 60, 66, 78, 91, 102, 104, 106, 118, 147, 170, 173, 176, 184, 188, 193, 213, 218, 224, 226, 249, 251, 260, 261, 261, 264, 287, 298, 310, 310, 318, 324, 339, 340, 346, 352, 361, 382, 386, 388, 406, 410, 431, 434, 435, 436, 561, 562, 566, 572, 582, 595, 604, 612, 613, 630, 639, 646, 652, 661, 676, 690, 697, 708, 709, 712, 739, 739, 739, 773], "ζ = 1/4*": [46, 52, 60, 67, 82, 86, 102, 111, 134, 135, 142, 152, 161, 169, 171, 188, 190, 200, 207, 211, 218, 226, 244, 250, 258, 263, 264, 268, 289, 292, 294, 301, 313, 322, 324, 340, 345, 347, 355, 358, 373, 375, 411, 412, 433, 437, 445, 448, 550, 559, 564, 570, 594, 594, 608, 613, 624, 634, 645, 648, 664, 664, 687, 688, 699, 705, 706, 709, 746, 746, 749, 767], "ζ = 1/2": [57, 57, 76, 76, 85, 85, 136, 136, 140, 140, 164, 164, 174, 174, 175, 175, 194, 194, 223, 223, 225, 225, 251, 251, 258, 258, 265, 265, 276, 276, 279, 279, 301, 301, 330, 330, 341, 341, 359, 359, 382, 382, 387, 387, 450, 450, 450, 450, 550, 550, 566, 566, 597, 597, 618, 618, 626, 626, 646, 646, 677, 677, 695, 695, 699, 699, 706, 706, 755, 755, 757, 757]}}, "density_of_states": {"bin_width_cm-1": 40, "percent_of_modes": [0, 6, 4, 5, 8, 8, 9, 8, 7, 4, 6, 2, 0, 4, 4, 5, 6, 8, 3, 3]}, "mean_frequency_cm-1": 385, "mean_frequency_by_element_cm-1": {"Sn": 87, "B": 590, "S": 309}, "debye_temperature_of_the_mean_frequency_K": 738, "widest_gap_cm-1": 85, "branch_groups": [{"branches": 48, "range_cm-1": [0, 454], "kinetic_energy_percent": {"S": 79, "Sn": 12}}, {"branches": 4, "range_cm-1": [539, 572], "kinetic_energy_percent": {"B": 77, "S": 23}}, {"branches": 20, "range_cm-1": [581, 774], "kinetic_energy_percent": {"B": 84, "S": 16}}], "zero_point_energy_meV_per_atom": 71.5, "vibrational_free_energy_meV_per_atom": {"50 K": 71, "100 K": 70, "200 K": 61, "298 K": 46, "600 K": -37, "1000 K": -201}, "vibrational_entropy_J_per_K_mol_atoms": {"50 K": 1.3, "100 K": 4.5, "200 K": 11.9, "298 K": 18.4, "600 K": 33.1, "1000 K": 45.1}, "isochoric_heat_capacity_J_per_K_mol_atoms": {"50 K": 2.6, "100 K": 7.2, "200 K": 14.3, "298 K": 18.4, "600 K": 22.8, "1000 K": 24.1}, "isochoric_specific_heat_at_298_K_J_per_g_K": 0.571, "mean_on_site_force_constant_N_per_m": {"Sn": 68, "B": 240, "S": 220}, "rms_displacement_along_one_axis_at_298_K_Å": {"Sn": 0.108, "B": 0.078, "S": 0.075}, "rms_displacement_along_one_axis_at_0_K_Å": {"Sn": 0.043, "B": 0.057, "S": 0.046}, "rms_displacement_by_axis_at_298_K_Å": {"Sn": {"a": 0.103, "b": 0.106, "c": 0.114}, "B": {"a": 0.078, "b": 0.076, "c": 0.078}, "S": {"a": 0.074, "b": 0.077, "c": 0.074}}}, "structure": {"cell": {"a": 13.354, "b": 5.501, "c": 5.324}, "sites": [["Sn", "2a", 0, 0.1231, 0], ["B", "4b", 0.1255, 0.6624, 0.2742], ["B", "4b", 0.2485, 0.1706, 0.2949], ["S", "2a", 0, 0.8109, 0.3895], ["S", "4b", 0.1277, 0.3321, 0.3823], ["S", "4b", 0.128, 0.7092, 0.9178], ["S", "4b", 0.2388, 0.8371, 0.4182]], "relaxed_in": "r²SCAN", "starting_structure": "a calculated one from the Alexandria database"}, "ground_state": {"method": "r²SCAN", "program": "dft", "energy_above_hull_meV_per_atom": 16, "magnetic_order": "none"}, "notes_on_the_results": {"notes": ["The optical frequencies at Γ are without the shift of the longitudinal modes, which takes none above the highest.", "The zone's boundary is listed only where a wave doubles the cell. The softest mode there has 60% of its kinetic energy on Sn and 34% on S. Sn moves furthest."]}, "run_times": {"this_property": ["r²SCAN single point (24 atoms, 64 k-points): 39 s on 4 vCPUs (AMD EPYC).", "r²SCAN single point, 169 runs: from 6 s (24 atoms, 64 k-points) to 35 s (48 atoms, 32 k-points) on 16 vCPUs (AMD EPYC), summing to 57 min.", "r²SCAN DFPT permittivity and Born charges with their ground state (24 atoms, 36 k-points, further k-points of its own for the field's response): 24 s on 16 vCPUs (AMD EPYC).", "phonopy, phonon spectrum and thermal properties from given force constants (24 atoms): 4 s on 4 vCPUs (AMD EPYC).", "phonopy, phonon density of states from given force constants (24 atoms): 2 s on 4 vCPUs (AMD EPYC).", "phonopy, phonon dispersion from given force constants (24 atoms): 1 s on 4 vCPUs (AMD EPYC).", "Together these used 15 vCPU-hours."]}}